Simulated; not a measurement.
{"formula": "Ca2Ag2IrO6", "space_group": "C2/m", "property": "relaxed structure and formation energy", "method": {"name": "r²SCAN", "program": "dft", "known_error": "On oxides and halides in our tests, it missed measured formation enthalpies by 0.07 eV per atom and volumes by 1% on average. Its competing phases and elements may have used any of our builds. Put on one zero, their energies agreed within 0.13 meV per atom in nine of ten, but about one magnetic run in fifty ended in another state."}, "notes": ["A learned potential took the relaxation's first steps, and DFT finished it. No distortion of lower symmetry was looked for, except any that an order of spins or orbitals brings, so the crystal may be unstable against one.", "The values with spin–orbit coupling rest on a further run, with no atom moved and the spins started along c. All the others leave it out.", "The hull is built from a list of measured and predicted phases of these elements, in the same method. Most of those were relaxed by a learned potential and then loosely by DFT, which in a few left the potential's cell as it was.", "In our tests the cohesive energies of 22 transition metals missed by 0.4 eV per atom on average, and a compound carries its elements' errors in proportion.", "A label such as O1 counts that element's sites, in the structure's order.", "The formation energy is relative to fcc Ag, fcc Ca, fcc Ir and O₂ molecules.", "Our list of phases has no other structure of this formula, so none was compared.", "Its gap is called direct or indirect in the zone of the magnetic cell, which is twice as large as the crystal's primitive cell and folds its bands.", "The magnetic orders were compared without spin–orbit coupling, which is strong on Ir, and can change which is lowest.", "r²SCAN can choose the wrong magnetic order, or give one to a crystal that really has none."], "caution": "Some of these results are doubtful; see the notes after them.", "values": {"formation_energy_eV_per_atom": -1.501, "energy_above_hull_meV_per_atom": 70, "cohesive_energy_eV_per_atom": 4.6, "band_gap_eV": 0.39, "gap_is_direct": true, "least_direct_gap_eV": 0.39, "density_g_per_cm3": 5.45, "volume_Å3_per_atom": 16.18, "magnetic_order": "antiferromagnetic", "kind_of_order_is_decided_in_this_method": true, "net_moment_μB_per_formula_unit": 0.0, "formation_energy_with_spin_orbit_eV_per_atom": -1.509, "band_gap_with_spin_orbit_eV": 0.41, "dimensions_of_bonding": 3, "is_polar": false, "nearest_neighbours_Å": {"Ir–O": 1.89, "Ag–O": 2.07, "Ca–O": 2.32}, "neighbours": {"Ag": "2 O at 2.07 Å (178° apart) and 1 Ag at 2.96 Å", "Ca": "6 O (2 at 2.32 and 4 at 2.34 Å)", "Ir": "6 O (2 at 1.89 and 4 at 1.97 Å) [IrO₆ octahedron, angles 86 to 94°]", "O1": "1 Ir at 1.89 Å and 2 Ca at 2.32 Å", "O2": "1 Ir at 1.97 Å, 1 Ag at 2.07 Å (Ir–O–Ag 116°) and 2 Ca at 2.34 Å"}, "shortest_distances_of_other_pairs_Å": {"Ca–Ca": 3.3, "Ca–Ir": 3.31, "Ag–Ir": 3.44, "Ag–Ca": 3.63}, "lowest_mixture_of_other_formulas": [{"formula": "Ca5Ir3O12", "space_group": "P-62m", "share_of_atoms": 0.606, "formation_energy_eV_per_atom": -2.159, "structure_is_from": "OQMD"}, {"formula": "CaAg2O4", "space_group": "I4_1/a", "share_of_atoms": 0.212, "formation_energy_eV_per_atom": -1.112, "structure_is_from": "the Materials Project"}, {"formula": "Ag2O", "space_group": "Pn-3m", "share_of_atoms": 0.182, "formation_energy_eV_per_atom": -0.148, "structure_is_from": "the Materials Project"}], "energy_above_that_mixture_meV_per_atom": 70}, "structure": {"cell": {"a": 5.746, "b": 10.022, "c": 6.212, "beta": 95.69}, "sites": [["Ag", "4g", 0, 0.1476, 0], ["Ca", "4h", 0, 0.3352, 0.5], ["Ir", "2c", 0, 0, 0.5], ["O", "4i", 0.2952, 0, 0.6652], ["O", "8j", 0.121, 0.1441, 0.3259]], "relaxed_in": "r²SCAN", "before_relaxation": {"source": "a calculated one from the Alexandria database", "space_group": "C2/m", "cell": {"a": 5.814, "b": 10.151, "c": 6.37, "beta": 98.14}, "sites": [["Ag", "4g", 0, 0.1469, 0], ["Ca", "4h", 0, 0.3352, 0.5], ["Ir", "2c", 0, 0, 0.5], ["O", "4i", 0.3049, 0, 0.6616], ["O", "8j", 0.1129, 0.1447, 0.3272]]}}, "notes_on_the_results": {"notes": ["Through its 6 O, Ca shares edges with 3 Ca and 3 Ir. Through its 6 O, Ir shares edges with 6 Ca. That count leaves out Ag.", "Spin–orbit coupling changes the gap by at most a third, and on average narrows the direct gaps by under a third of the least one, so the bands are taken not to be inverted by it.", "Without a U, the gap in r²SCAN of a compound with moments on an open d shell can be several times too narrow."]}, "run_times": {"relaxation_and_ground_state": ["The learned potential PET-MAD, first guess at the structure, which DFT may not use (11 atoms): 11 s on 4 vCPUs (AMD EPYC).", "r²SCAN single point, 2 runs (11 atoms): 15 s (60 k-points, spin-polarised) and 15 s (180 k-points, light settings) on 4 vCPUs (AMD EPYC).", "r²SCAN single point, 15 runs (spin-polarised): from 8 s (11 atoms, 180 k-points, light settings) to 59 s (22 atoms, 288 k-points) on 16 vCPUs (AMD EPYC), summing to 4.4 min.", "r²SCAN relaxation, 2 runs (11 atoms, spin-polarised): 14 s (240 k-points, 2 steps) and 28 s (245 k-points, 7 steps) on 16 vCPUs (AMD EPYC).", "r²SCAN single point with band energies, 3 runs (22 atoms, spin-polarised): from 15 s (36 k-points, bands at 10 k-points) to 92 s (288 k-points, bands at 110 k-points) on 16 vCPUs (AMD EPYC), summing to 2.6 min.", "r²SCAN+SOC single point with band energies, 2 runs (22 atoms, 36 k-points): 2.1 min (bands at 10 k-points) and 10 min (with a search for the band edges over many further k-points) on 16 vCPUs (AMD EPYC).", "Together these used 5.4 vCPU-hours."]}}